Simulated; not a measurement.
{"formula": "Zr2CoRu5B2", "space_group": "P4/mbm", "property": "orbital make-up of the electronic states", "method": {"name": "r²SCAN, with Löwdin's projections of the states", "program": "our DFT code", "known_error": "In our tests on 61 crystals, our DFT code and VASP agreed within 0.05 eV on a centre and 1 point on a share nine times in ten, but another choice of orbitals often changes a share by 10 to 60% of itself, and typically moves a centre by 0.1 eV, or by 0.3 for an early metal's d and 0.7 for a metal's p."}, "notes": ["Our DFT code projects the states on free atoms' orbitals, made orthogonal by Löwdin's method, and our own script averages over energy, so counts and shares are approximate.", "A shell's centre is the mean energy of the middle 80% of its filled states, over all its element's atoms, and its marks are the means around their 10% and 90% points. Its count includes its share of the bonds, so a formally empty shell has one too.", "Energies are from the Fermi level, and states are counted down to −12 eV, or −17 for Zr 4d and B 2p. A shell may have gaps between its marks, so its centre is a mean and needn't be a level. Weight in a distant band can pull a mark far out, and the centre too.", "Densities of states are of both spins, and are converged to about 5%, except beside narrow peaks and in dips. Those at the Fermi level are averaged over about 0.1 eV, so beside a steep edge they take in its tail.", "The rest of the states lies in shells that aren't named, such as most elements' outer s, or in no orbital, as between the atoms. Most metals' empty p shells aren't projected on, so their neighbours' counts and shares take in part of that weight.", "The remaining notes are on the crystal's structure and ground state.", "r²SCAN can give a metal moments that are too large, or that the real one lacks, and can choose the wrong order."], "values": {"filled_shells": {"Zr 4d": {"electrons_per_atom": 2.9, "centre_eV": -2.87, "lower_mark_eV": -5.6, "upper_mark_eV": -0.8}, "Co 3d": {"electrons_per_atom": 7.4, "centre_eV": -3.42, "lower_mark_eV": -5.1, "upper_mark_eV": -1.4}, "Ru 4d": {"electrons_per_atom": 7.3, "centre_eV": -2.76, "lower_mark_eV": -5.3, "upper_mark_eV": -0.7}, "B 2p": {"electrons_per_atom": 2.5, "centre_eV": -4.12, "lower_mark_eV": -6.0, "upper_mark_eV": -1.3}}, "states_at_the_fermi_level_per_eV_per_atom": 0.41, "mean_states_per_eV_per_atom_in_ranges_from_the_fermi_level": {"−1.5 to 0 eV": 0.85, "−0.3 to 0 eV": 0.54, "0 to 0.3 eV": 0.42, "0 to 1.5 eV": 0.58}, "shares_at_the_fermi_level_percent": {"Ru 4d": 61, "Zr 4d": 13, "Co 3d": 10, "B 2p": 4, "the rest": 11}, "states_at_the_fermi_level_per_eV_per_atom_of_its_element": {"Zr 4d": 0.27, "Co 3d": 0.39, "Ru 4d": 0.5, "B 2p": 0.086}}, "structure": {"cell": {"a": 9.276, "c": 3.063}, "sites": [["Zr", "4g", 0.1755, 0.6755, 0], ["Co", "2a", 0, 0, 0], ["Ru", "2c", 0, 0.5, 0.5], ["Ru", "8j", 0.0714, 0.2136, 0.5], ["B", "4g", 0.3755, 0.8755, 0]], "relaxed_in": "r²SCAN", "starting_structure": "a calculated one from the Alexandria database"}, "ground_state": {"method": "r²SCAN", "program": "our DFT code", "energy_above_hull_meV_per_atom": 0, "magnetic_order": "ferromagnetic"}, "notes_on_the_results": {"notes": ["Within 1.5 eV of the Fermi level the density of states, per eV and atom and averaged over about 0.1 eV, is highest (1.14) at −1.45 eV. Within 1.5 eV of the Fermi level it is lowest (0.41) at the Fermi level."]}, "run_times": {"this_property": ["Our DFT code, r²SCAN single point with density of states (20 atoms, 192 k-points, 1,029-point k-mesh for the density of states, spin-polarised): 2.2 min on 16 vCPUs (Intel Xeon)."]}}